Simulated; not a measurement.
{"formula": "LaNiCu2Zn", "space_group": "Imm2", "property": "relaxed structure and formation energy", "method": {"name": "r²SCAN", "program": "dft", "known_error": "On alloys and other crystals with few anions or none in our tests, it missed measured formation enthalpies by 0.05 eV per atom and volumes by 1.5% on average. Its competing phases and elements may have used any of our builds. Put on one zero, their energies agreed within 0.13 meV per atom in nine of ten, but about one magnetic run in fifty ended in another state."}, "notes": ["A learned potential took the relaxation's first steps, and DFT finished it. No distortion of lower symmetry was looked for, except any that an order of spins or orbitals brings, so the crystal may be unstable against one.", "The hull is built from a list of measured and predicted phases of these elements, in the same method. Most of those were relaxed by a learned potential and then loosely by DFT, which in a few left the potential's cell as it was.", "In our tests the cohesive energies of 22 transition metals missed by 0.4 eV per atom on average, and a compound carries its elements' errors in proportion.", "The states at the Fermi level are averaged over about 0.1 eV.", "A label such as Cu1 counts that element's sites, in the structure's order.", "Our list of phases has no other structure of this formula, so none was compared."], "structure": {"cell": {"a": 3.959, "b": 4.006, "c": 10.67}, "sites": [["La", "2a", 0, 0, 0], ["Ni", "2a", 0, 0, 0.3936], ["Cu", "2a", 0, 0, 0.6216], ["Cu", "2b", 0, 0.5, 0.2596], ["Zn", "2b", 0, 0.5, 0.7578]], "relaxed_in": "r²SCAN", "before_relaxation": {"source": "a calculated one from the Alexandria database", "space_group": "Imm2", "cell": {"a": 3.922, "b": 3.964, "c": 11.134}, "sites": [["La", "2a", 0, 0, 0], ["Ni", "2a", 0, 0, 0.3986], ["Cu", "2a", 0, 0, 0.6197], ["Cu", "2b", 0, 0.5, 0.2613], ["Zn", "2b", 0, 0.5, 0.7594]]}}, "values": {"formation_energy_eV_per_atom": -0.2, "energy_above_hull_meV_per_atom": 67, "cohesive_energy_eV_per_atom": 3.77, "band_gap_eV": 0.0, "states_at_fermi_level_per_eV_per_atom": 0.5, "unenhanced_sommerfeld_coefficient_mJ_per_K2_per_mol_of_atoms": 1.17, "density_g_per_cm3": 7.66, "volume_Å3_per_atom": 16.92, "magnetic_order": "none", "dimensions_of_bonding": 3, "is_polar": true, "nearest_neighbours_Å": {"Ni–Cu": 2.43, "Ni–Zn": 2.45, "La–Ni": 3.04}, "neighbours": {"La": "4 Ni at 3.04 Å, 8 Cu (4 at 3.10, 2 at 3.24 and 2 at 3.42 Å), 4 Zn (2 at 3.27 and 2 at 3.39 Å) and 4 La (2 at 3.96 and 2 at 4.01 Å)", "Ni": "3 Cu (1 at 2.43 and 2 at 2.46 Å), 2 Zn at 2.45 Å and 4 La at 3.04 Å", "Cu1": "1 Ni at 2.43 Å, 2 Cu at 2.47 Å, 2 Zn at 2.47 Å and 4 La at 3.10 Å", "Cu2": "2 Ni at 2.46 Å, 2 Cu at 2.47 Å, 4 Zn at 2.82 Å and 4 La (2 at 3.24 and 2 at 3.42 Å) [distorted cuboctahedron]", "Zn": "2 Ni at 2.45 Å, 6 Cu (2 at 2.47 and 4 at 2.82 Å) and 4 La (2 at 3.27 and 2 at 3.39 Å) [distorted cuboctahedron]"}, "shortest_distances_of_other_pairs_Å": {"Ni–Ni": 3.96, "Zn–Zn": 3.96}, "lowest_mixture_of_other_formulas": [{"formula": "LaNiCu4", "space_group": "P-6m2", "share_of_atoms": 0.6, "formation_energy_eV_per_atom": -0.174, "structure_is_by_analogy": true}, {"formula": "LaNiZn2", "space_group": "Cmcm", "share_of_atoms": 0.4, "formation_energy_eV_per_atom": -0.406, "structure_is_by_analogy": true}], "energy_above_that_mixture_meV_per_atom": 67}, "notes_on_the_results": {"notes": ["The formation energy is relative to double hcp La, ferromagnetic fcc Ni, fcc Cu and hcp Zn.", "No lower state came from starting with parallel or opposed spins."]}, "run_times": {"relaxation_and_ground_state": ["The learned potential PET-OMat, first guess at the structure, which DFT may not use (5 atoms): 13 s on 4 vCPUs (AMD EPYC).", "r²SCAN single point, 10 runs: from 9 s (5 atoms, 400 k-points, light settings) to 33 s (10 atoms, 196 k-points, spin-polarised, light settings) on 4 vCPUs (AMD EPYC), summing to 2.8 min.", "r²SCAN single point, 3 runs (10 atoms, spin-polarised, light settings): from 14 s to 18 s (both of those: 240 k-points) on 16 vCPUs (AMD EPYC), summing to 48 s.", "r²SCAN relaxation (5 atoms, 480 k-points, 5 steps): 21 s on 4 vCPUs (AMD EPYC).", "r²SCAN relaxation (5 atoms, 1,125 k-points, 4 steps): 11 s on 16 vCPUs (AMD EPYC).", "r²SCAN single point with band energies (5 atoms, 512 k-points, bands at 391 k-points): 37 s on 4 vCPUs (AMD EPYC).", "Together these used 32 vCPU-minutes."]}}